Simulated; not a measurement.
{"formula": "Sr2MgRuO6", "space_group": "R-3", "property": "magnetic ground state among collinear orders", "method": {"name": "r²SCAN", "program": "dft", "known_error": "On oxides and halides that come out as metals without a U in our tests, it told rightly whether a magnet has a net moment or is an antiferromagnet in 25 of 44, and gave moments to 32 of 38 that have no magnetic order. Its competing phases and elements may have used any of our builds. Put on one zero, their energies agreed within 0.13 meV per atom in nine of ten, but about one magnetic run in fifty ended in another state."}, "notes": ["The moments are spins alone, and a site's is that within a sphere whose radius is about 0.4 of its atom's shortest bond. That holds only a third to three quarters of a 4d or 5d ion's spin.", "The polarisation is averaged over about 0.1 eV.", "Without a U, r²SCAN can turn an insulating oxide or halide with moments into a metal.", "r²SCAN can give a metal moments that are too large, or that the real one lacks, and can choose the wrong order."], "caution": "Some of these results are doubtful; see the notes after them.", "values": {"magnetic_order": "ferromagnetic", "kind_of_order_is_decided_in_this_method": true, "net_moment_μB_per_formula_unit": 2.0, "magnetisation_T": 0.19, "site_moments_μB": {"Ru": 1.07, "O": 0.07}, "spin_polarisation_at_fermi_level_percent": 100, "whole_band_gap_of_the_insulating_spin_eV": 1.1, "list_of_orders": [{"order": "parallel spins", "energy_meV_per_magnetic_atom": 0}, {"order": "spins opposed in 1/6 of the Ru–Ru pairs at 5.54 Å", "energy_meV_per_magnetic_atom": 14.8}, {"order": "spins opposed in 1/3 of the Ru–Ru pairs at 5.54 Å", "energy_meV_per_magnetic_atom": 31}, {"order": "spins opposed in all of the Ru–Ru pairs at 5.54 Å", "energy_meV_per_magnetic_atom": 38}]}, "structure": {"cell": {"a": 5.565, "c": 13.545}, "sites": [["Sr", "6c", 0, 0, 0.25], ["Mg", "3a", 0, 0, 0], ["Ru", "3b", 0, 0, 0.5], ["O", "18f", 0.0113, 0.474, 0.2476]], "relaxed_in": "r²SCAN", "starting_structure": "a calculated one from the Alexandria database"}, "ground_state": {"method": "r²SCAN", "program": "dft", "energy_above_hull_meV_per_atom": 0}, "notes_on_the_results": {"notes": ["By their coarse meshes of k-points, the list's energies can be several meV off.", "This is the lowest state found from eight collinear starts. The list's distances and energies, per Ru, are from rougher runs with fewer k-points, on the structure relaxed from parallel spins. With the two compared states relaxed and with the full k-points, the best other state lies 10.2 meV per Ru higher. The best other state turns over less often than the simplest orders do, as with two layers up and two down, or unevenly, as with one spin in four. Against parallel spins, the lowest of the simplest lies at +31 meV per Ru with the full k-points. The list leaves out further states, from +62 up.", "The Ru ions lie on a symmetry axis and, by a rough count from the net moment, may have their d level partly filled. Uniform strains that split it led to no clearly lower state, but no run started from a Jahn–Teller distortion that alternates from ion to ion. So r²SCAN could have missed a gap that needs such a distortion, or an order of the orbitals or charges.", "It is a half-metal, with its gap in the minority spin.", "The ground state leaves out spin–orbit coupling, which is strong on Ru, and can change or remove the moments, and with them the order and any gap."]}}